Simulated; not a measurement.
{"formula": "CaMnRhGe2", "space_group": "I-4m2", "property": "orbital make-up of the electronic states", "method": {"name": "r²SCAN, with Löwdin's projections of the states", "program": "our DFT code", "known_error": "In our tests on 61 crystals, our DFT code and VASP agreed within 0.05 eV on a centre and 1 point on a share nine times in ten, but another choice of orbitals often changes a share by 10 to 60% of itself, and typically moves a centre by 0.1 eV, or by 0.3 for an early metal's d and 0.7 for a metal's p."}, "notes": ["Our DFT code projects the states on free atoms' orbitals, made orthogonal by Löwdin's method, and our own script averages over energy, so counts and shares are approximate.", "A shell's centre is the mean energy of the middle 80% of its filled states, over all its element's atoms, and its marks are the means around their 10% and 90% points. Its count includes its share of the bonds, so a formally empty shell has one too.", "Energies are from the Fermi level, and states are counted down to −12 eV, or −17 for Ge 4s and Ge 4p. A shell may have gaps between its marks, so its centre is a mean and needn't be a level. Weight in a distant band can pull a mark far out, and the centre too.", "Densities of states are of both spins, and are converged to about 5%, except beside narrow peaks and in dips. Those at the Fermi level are averaged over about 0.1 eV, so beside a steep edge they take in its tail.", "The rest of the states lies in shells that aren't named, such as most elements' outer s, or in no orbital, as between the atoms. Most metals' empty p shells aren't projected on, so their neighbours' counts and shares take in part of that weight.", "The empty d shell of Ca is projected on for the shares, and not for the counts.", "The d shell of Ca is wide enough to take in part of the neighbours' states, so its weight at the Fermi level can be too high.", "The remaining notes are on the crystal's structure and ground state.", "r²SCAN can give a metal moments that are too large, or that the real one lacks, and can choose the wrong order."], "caution": "The crystal's structure or ground state is in some doubt; see the notes after the results.", "values": {"filled_shells": {"Mn 3d": {"electrons_per_atom": 5.6, "centre_eV": -2.87, "lower_mark_eV": -4.4, "upper_mark_eV": -0.9}, "Rh 4d": {"electrons_per_atom": 8.5, "centre_eV": -2.69, "lower_mark_eV": -4.5, "upper_mark_eV": -1.0}, "Ge 4s": {"electrons_per_atom": 1.5, "centre_eV": -9.05, "lower_mark_eV": -10.5, "upper_mark_eV": -4.1}, "Ge 4p": {"electrons_per_atom": 3.3, "centre_eV": -3.12, "lower_mark_eV": -5.7, "upper_mark_eV": -0.7}}, "states_at_the_fermi_level_per_eV_per_atom": 0.45, "mean_states_per_eV_per_atom_in_ranges_from_the_fermi_level": {"−1.5 to 0 eV": 0.61, "−0.3 to 0 eV": 0.48, "0 to 0.3 eV": 0.37, "0 to 1.5 eV": 0.44}, "shares_at_the_fermi_level_percent": {"Ge 4p": 30, "Rh 4d": 25, "Mn 3d": 25, "Ca 3d": 12, "Ge 4s": 2, "the rest": 6}, "states_at_the_fermi_level_per_eV_per_atom_of_its_element": {"Ca 3d": 0.27, "Mn 3d": 0.56, "Rh 4d": 0.56, "Ge 4s": 0.026, "Ge 4p": 0.33}}, "structure": {"cell": {"a": 4.07, "c": 10.859}, "sites": [["Ca", "2a", 0, 0, 0], ["Mn", "2c", 0, 0.5, 0.25], ["Rh", "2d", 0, 0.5, 0.75], ["Ge", "4e", 0, 0, 0.3816]], "relaxed_in": "r²SCAN", "starting_structure": "a calculated one, made by putting other elements into a structure from the Materials Project or the Crystallography Open Database and relaxing it with the learned potential PET-OMat"}, "ground_state": {"method": "r²SCAN", "program": "our DFT code", "energy_above_hull_meV_per_atom": 32, "magnetic_order": "antiferromagnetic"}, "notes_on_the_results": {"notes": ["Within 1.5 eV of the Fermi level the density of states, per eV and atom and averaged over about 0.1 eV, is highest (0.79) at the lower end of that range. Within 1.5 eV of the Fermi level it is lowest (0.31) at +0.65 eV.", "The remaining notes are on the crystal's structure and ground state.", "In its magnetic order, a distortion shifts atoms by up to 0.01 Å, which is averaged out in the structure that is given."]}, "run_times": {"this_property": ["Our DFT code, r²SCAN single point with density of states, 2 runs (10 atoms, 405 k-points, 2,601-point k-mesh for the density of states, spin-polarised): 2.0 to 2.3 min each on 16 vCPUs (AMD EPYC).", "Of these, the runs added for the analysis of the shells (methods run: r²SCAN) used 37 vCPU-minutes.", "Of these, the runs added for the analysis of the Fermi level (methods run: r²SCAN) used 32 vCPU-minutes.", "A calculation may also rest on runs that weren't added for it."]}}